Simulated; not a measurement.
{"formula": "Ca2Au4InAl3", "space_group": "P-4m2", "property": "Bader charges", "method": {"name": "r²SCAN, with Bader's analysis of the density", "program": "our DFT code", "known_error": "In our tests on over 100 crystals, our DFT code's and VASP's mean charges of an element differed by 0.01 e in the median, and by about 0.3 e at most, in perchlorates, where our DFT code's match a calculation with all the electrons."}, "notes": ["Sites are numbered by element in the order of the structure's list, and are given only where an element's atoms differ by 0.05 e or more.", "A Bader charge is not an oxidation state: in a salt it's usually smaller, and in an alloy it also counts how the atoms share the space.", "Our own script averages the atoms' charges, and gives any maximum of the density on a bond between two like atoms of a non-metal or metalloid to those atoms.", "Electrons between the atoms, as in an electride, count as an atom's unless the density has a maximum there.", "The values leave out spin–orbit coupling."], "structure": {"cell": {"a": 4.413, "c": 10.783}, "sites": [["Ca", "2g", 0, 0.5, 0.2434], ["Au", "1a", 0, 0, 0], ["Au", "1b", 0.5, 0.5, 0], ["Au", "2g", 0, 0.5, 0.6481], ["In", "1c", 0.5, 0.5, 0.5], ["Al", "1d", 0, 0, 0.5], ["Al", "2g", 0, 0.5, 0.8786]], "relaxed_in": "r²SCAN", "starting_structure": "a calculated one from the Alexandria database"}, "values": {"mean_charges_e": {"Ca": 1.46, "Au": -1.98, "In": 0.32, "Al": 1.56}, "charges_of_unlike_sites_e": {"Au1": -1.79, "Au2": -1.8, "Au3": -2.16, "Al1": 1.24, "Al2": 1.72}, "mean_basin_volumes_Å3": {"Ca": 14.6, "Au": 32.4, "In": 21.2, "Al": 10.1}}, "ground_state": {"method": "r²SCAN", "program": "our DFT code", "energy_above_hull_meV_per_atom": 24, "magnetic_order": "none"}, "run_times": {"this_property": ["Our DFT code, r²SCAN single point with Bader charges (10 atoms, 432 k-points): 61 s on 4 vCPUs (Intel Xeon)."]}}